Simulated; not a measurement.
{"step": "SiN(CH3)2* + H* → HN(CH3)2* + Si*", "face": "hexagonal MoSi₂(10-11)", "about": "Part of a network of reactions for the thermal atomic layer deposition of MoSi2 on itself. The slab was cut from the crystal at rev-vdW-DF2's lattice (a = 4.612, c = 6.600 Å), and is 6.8 Å thick, with its lowest 45% of atoms held and Si outermost. In rev-vdW-DF2 it had the lowest surface energy, by only 0.7%, of 24 endings of 6 low-index faces that aren't polar, each in its smallest cell, at chemical potentials midway between those of the film's equilibria with its two neighbouring solids. In rev-vdW-DF2's tests of this slab with Cl, CO and an adatom, a finer k-mesh than the energies' moved an energy of adsorption by up to 0.02 eV (1.5%), a wider cell (where the site was the same) by 0.02 eV (1.3%), and more held layers by 0.03 eV (2.0%), where the percentages are of those energies' mean size. The solid MoSi2 of a cycle's reactions is the usual form, against which this one's static energy is +0.028 eV an atom in rev-vdW-DF2. The film is taken to be this form of the crystal, though it may grow in another, or be amorphous.", "method": "Plane-wave PAW DFT in our DFT code. rev-vdW-DF2 made the structures and vibrations, from starts that learned potentials proposed, and r²SCAN+rVV10, optB88-vdW and RPBE are single points on those structures. optB88-vdW is close kin to rev-vdW-DF2, so their agreement shows little, and RPBE has no dispersion, so it binds large fragments too weakly. A star marks what is adsorbed. Each fragment is alone in its cell on a clean face, where a film that grows is crowded and rough. Energies are electronic, with no zero-point energy unless they say so. The slab is Mo18Si42, with its lowest 27 atoms held, in a cell of 1.07 nm² by 25 Å, with a dipole correction. Its k-mesh is 2×2 shifted for structures and 3×3 for energies, which are extrapolated from a Gaussian smearing of 0.2 eV. Each energy had a search for lower electronic states. rev-vdW-DF2's also tested for a magnet, and the other methods have spin only where it found one. Wavenumbers are with the slab held still, so by the reduced mass the stretch of a bond to one of its atoms is too low, by up to about half where that atom is much the lighter. Reactants and products are each at their lowest found, and apart, from runs that aren't among those timed here. Atoms count as bonded within 1.22 times the sum of their covalent radii plus 0.1 Å, and hollows of different stacking aren't told apart.", "search": "The learned potential PET-MAD began 36 scans and 80 guesses with the bonds half made, and refined the lowest. Another learned potential climbed from 32 copies of the lowest tops. DFT tried 1 of the lowest paths, and a lower one may exist. Moves between sites and conformers are taken to be faster than the step. One calculator jumped between all these structures, which is the likely cause of any warning on its trajectory's energy.", "known_errors": ["Against 15 barriers of small molecules on Ru, Rh, Ir and NiAl, derived from measurements (three are those of functionals that match molecular beams, one of them RPBE), the mean absolute error was 0.41 eV (46% of the mean size) in rev-vdW-DF2, 0.50 (55%) in r²SCAN+rVV10, 0.35 (39%) in optB88-vdW and 0.16 (18%) in RPBE. On average rev-vdW-DF2 put the 7 from the gas 0.56 eV (77%) too low, the 5 splittings on the surface 0.29 eV (31%) too low and the 3 recombinations 0.28 eV (22%) too high. In rev-vdW-DF2, 29 differences between them of over 0.2 eV (0.87 on average) were 58% off, and 86% had the right sign. So rev-vdW-DF2 missed our pass mark (0.2 eV and 25%, with differences under 50% off and 85% right in sign). RPBE met it. Trends between faces are barely tested. No measured case had a halogen, a precursor or a large ligand, or was on Mo or a silicide.", "A random 162 steps were searched again on PET-MAD alone, about three times as hard and from another seed. In rev-vdW-DF2 its top was over 0.1 eV lower (about 14% of a typical barrier) in 24, and that much higher in 11. Only 10 of the lower ones were converged saddles that lead to the products, and those were at most 0.5 eV lower.", "As a test of the program alone, VASP made r²SCAN+rVV10 single points on the same structures for 1099 steps of smaller fragments without spin. Its barriers differed from our DFT code's by a mean 0.004 eV (0.6% of their mean size), and by at most 0.03."], "outcome": "The top is a saddle that was converged on DFT's forces, with a negative curvature along its mode. DFT relaxations from its two sides gave the structures before and after it. Those could stop at 0.05 eV/Å, so either may be a shelf and no true minimum. It's the highest point of a path of several stages, not all of which DFT followed.", "top_above_the_reactants_eV": {"rev-vdW-DF2": 1.3, "r²SCAN+rVV10": 1.57, "optB88-vdW": 1.3, "RPBE": 1.14, "range": "0.43 eV, 32% of their mean size (0.27 eV without RPBE)"}, "reaction_energy_eV": {"rev-vdW-DF2": 0.28, "r²SCAN+rVV10": 0.31, "optB88-vdW": 0.3, "RPBE": 0.34, "range": "0.06 eV, 20% of their mean size (0.03 eV without RPBE)", "signs": "agree"}, "rates": {"about": "By transition-state theory, at kT/h over the highest in free energy of the top and the two sides, with no tunnelling, diffusion or count of equivalent paths. Where two fragments meet, a constant is per site, and is to be multiplied by both coverages. The adsorbate's atoms vibrate harmonically on a rigid slab, with imaginary modes and those under 50 cm⁻¹ raised to that, which understates the entropy of what is loosely bound.", "°C": [200, 300, 400], "forward": {"rev-vdW-DF2_zero_point_change_to_the_top_eV": 0.11, "rev-vdW-DF2_prefactor_over_the_top_at_300_°C_per_s": "1.4e+13", "log10_rate_constant_per_s": {"rev-vdW-DF2": [-1.9, 0.8, 2.6], "r²SCAN+rVV10": [-4.7, -1.6, 0.7], "optB88-vdW": [-1.8, 0.8, 2.7], "RPBE": [-0.2, 2.2, 3.8], "range": [4.5, 3.8, 3.1], "range_without_RPBE": [2.9, 2.4, 2.0]}}, "backward": {"rev-vdW-DF2_zero_point_change_to_the_top_eV": -0.05, "rev-vdW-DF2_prefactor_over_the_top_at_300_°C_per_s": "3.3e+13", "log10_rate_constant_per_s": {"rev-vdW-DF2": [3.1, 5.0, 6.3], "r²SCAN+rVV10": [0.6, 2.9, 4.6], "optB88-vdW": [3.4, 5.2, 6.5], "RPBE": [5.4, 6.9, 7.9], "range": [4.8, 4.0, 3.3], "range_without_RPBE": [2.8, 2.3, 1.9]}}}, "in_rev-vdW-DF2": {"apart": {"SiN(CH3)2*": "Si to 2 Mo and 3 Si", "H*": "H to 1 Mo and 1 Si", "HN(CH3)2*": "N to 1 Si", "Si*": "Si to 1 Mo and 4 Si"}, "along_the_path": {"before": {"eV_against_the_top_on_the_structures_mesh": -0.82, "parting_N5–Si10_Å": 1.96, "forming_N5–H11_Å": 1.04, "bonded": "Si to 2 Mo and 3 Si"}, "top": {"eV_against_the_top_on_the_structures_mesh": 0.0, "parting_N5–Si10_Å": 3.04, "forming_N5–H11_Å": 1.02, "bonded": "Si to 2 Mo and 3 Si"}, "after": {"eV_against_the_top_on_the_structures_mesh": -0.35, "parting_N5–Si10_Å": 3.64, "forming_N5–H11_Å": 1.04, "bonded": "N to 1 Si; Si to 2 Mo and 2 Si"}}, "at_the_top": {"bonds_to_the_slab_Å": {"Si10–Si(s)": [2.56, 2.6, 2.86], "Si10–Mo(s)": [2.65, 2.66]}, "own_bonds_Å": {"C1–N5": 1.47, "N5–C6": 1.46}, "bader_charge_e": 0.11, "bader_charges_e": {"C1": 0.32, "N5": -0.97, "C6": 0.33, "Si10": 0.05}, "work_function_eV": {"clean": 5.07, "with_it": 4.32}, "d_band_centre_of_the_bonded_atoms_when_clean_eV": -0.19, "largest_move_of_a_slab_atom_Å": 0.16, "wavenumbers_cm-1": "58i 61 67 95 127 142 167 176 218 241 281 389 804 917 1000 1054 1123 1145 1223 1387 1410 1410 1425 1439 1452 1453 2880 2883 2969 2976 3013 3014 3366", "structure_Å": "C1 0.00 0.00 3.34; H2 0.36 -0.93 2.89; H3 -1.08 -0.10 3.54; H4 0.53 0.15 4.30; N5 0.21 1.11 2.41; C6 -0.22 2.40 2.96; H7 0.11 3.21 2.30; H8 -1.32 2.42 3.02; H9 0.19 2.58 3.98; Si10 -2.00 0.15 0.57; H11 1.21 1.16 2.16; Mo(s) -0.81 -0.63 -1.67; Mo(s) -2.22 2.15 -1.16; Si(s) 0.22 1.56 -0.57; Si(s) -2.93 -1.95 -0.55; Si(s) -4.44 0.85 -0.03"}}, "run_times": ["a search for a fragment's poses with the learned potential PET-MAD (70 atoms): 837 s on 16 vCPUs (Intel Xeon).", "a search for a step's saddles with the learned potential PET-MAD (71 atoms): 2,620 s on 16 vCPUs (Intel Xeon).", "rev-vdW-DF2 search for a saddle and its ends in our DFT code, with the learned potential PET-MAD choosing the steps (71 atoms): 240 s on 16 vCPUs (AMD EPYC).", "rev-vdW-DF2 relaxation of a slab in our DFT code (60 atoms): 35 s on 16 vCPUs (Intel Xeon).", "rev-vdW-DF2 single point on a slab in our DFT code, with a search for lower electronic states, 3 runs (60 to 71 atoms): 21 to 176 s each on 16 vCPUs (AMD EPYC, Intel Xeon).", "r²SCAN+rVV10 single point on a slab in our DFT code, with a search for lower electronic states, 2 runs (60 to 71 atoms): 94 to 227 s each on 16 vCPUs (Intel Xeon).", "optB88-vdW single point on a slab in our DFT code, with a search for lower electronic states, 2 runs (60 to 71 atoms): 38 to 40 s each on 16 vCPUs (AMD EPYC, Intel Xeon).", "RPBE single point on a slab in our DFT code, with a search for lower electronic states, 2 runs (60 to 71 atoms): 33 to 59 s each on 16 vCPUs (Intel Xeon).", "searches for saddles and their ends with a learned potential, and not DFT (71 atoms): 23 s on one shared H100.", "rev-vdW-DF2 force constants of an adsorbate by finite differences in our DFT code, 2 runs (71 atoms): 286 to 1,103 s each on 16 vCPUs (AMD EPYC, Intel Xeon)."]}